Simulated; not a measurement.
{"formula": "Nb2Co3Ru3", "space_group": "Pmmm", "property": "electric field gradients and quadrupole couplings", "method": {"name": "r²SCAN", "program": "dft", "known_error": "In our tests on 74 crystals, none a known magnet or with a U, 83 quadrupole couplings lay typically 10% from the measured ones, but small ones can be far off, and in four salts with nearly degenerate d orbitals Fe's Mössbauer splittings were mostly 1.6 to 3 times too large."}, "notes": ["The gradients are for atoms at rest. Vzz is the tensor's principal value of largest size. A coupling is the size of eQVzz/h, for the isotope's tabulated quadrupole moment Q (Stone, IAEA, INDC(NDS)-0833, 2021). A site's number counts its element's sites in the structure's order.", "The gradients are those of the magnetic state, whose order, uneven filling of the orbitals or slight distortion can give a site a gradient or an asymmetry that the structure's symmetry forbids. Where it makes a site's atoms differ, the largest is given. An NQR line leaves out the hyperfine field of that order, which would split it.", "The remaining notes are on the crystal's structure and ground state.", "r²SCAN puts the magnetic metals Cr, Fe and Co too low in energy beside many of their compounds, so one that has been made can seem unstable, most of all where that element is among its competing phases.", "r²SCAN can give a metal moments that are too large, or that the real one lacks, and can choose the wrong order."], "structure": {"cell": {"a": 3.739, "b": 3.842, "c": 7.522}, "sites": [["Nb", "2q", 0, 0, 0.2497], ["Co", "1b", 0.5, 0, 0], ["Co", "2t", 0.5, 0.5, 0.2456], ["Ru", "1d", 0.5, 0, 0.5], ["Ru", "1e", 0, 0.5, 0], ["Ru", "1g", 0, 0.5, 0.5]], "relaxed_in": "r²SCAN", "starting_structure": "a calculated one from the Alexandria database"}, "values": {"sites": {"Nb": {"Vzz_1e21_V_per_m2": 0.94, "asymmetry": 0.19, "Vzz_axis": "along a", "isotope": "93Nb", "quadrupole_coupling_size_MHz": 7.27, "highest_NQR_line_MHz": 1.21}, "Co1": {"Vzz_1e21_V_per_m2": 2.16, "asymmetry": 0.29, "isotope": "59Co", "quadrupole_coupling_size_MHz": 22.0, "highest_NQR_line_MHz": 4.67}, "Co2": {"Vzz_1e21_V_per_m2": 3.16, "asymmetry": 0.03, "isotope": "59Co", "quadrupole_coupling_size_MHz": 32.0, "highest_NQR_line_MHz": 6.87}, "Ru1": {"Vzz_1e21_V_per_m2": -2.73, "asymmetry": 0.3, "isotope": "101Ru", "quadrupole_coupling_size_MHz": 30.3, "highest_NQR_line_MHz": 8.93}, "Ru2": {"Vzz_1e21_V_per_m2": -1.7, "asymmetry": 0.37, "isotope": "101Ru", "quadrupole_coupling_size_MHz": 18.9, "highest_NQR_line_MHz": 5.54}, "Ru3": {"Vzz_1e21_V_per_m2": 2.21, "asymmetry": 0.28, "isotope": "101Ru", "quadrupole_coupling_size_MHz": 24.6, "highest_NQR_line_MHz": 7.28}}}, "ground_state": {"method": "r²SCAN", "program": "dft", "energy_above_hull_meV_per_atom": 89, "magnetic_order": "antiferromagnetic"}, "notes_on_the_results": {"notes": ["By Löwdin's projections, Nb's d orbitals hold 4.34 electrons, and dxy + dx²−y² − (dxz + dyz)/2 − dz² is −0.01, with z along the axis of Vzz. These counts move charge from anions to cations, so they compare only between sites with like neighbours, and to about 0.03 electron. A positive imbalance makes Vzz more positive, but uneven p orbitals, which aren't counted, often outweigh it.", "At Co1, Co2, Ru1, Ru2 and Ru3, a coarser mesh of k-points may change the gradient by up to a quarter, or by 0.04 × 10²¹ V/m² where it is small."]}, "run_times": {"this_property": ["r²SCAN single point with electric field gradients, 2 runs (16 atoms, spin-polarised): 34 s (400 k-points) and 71 s (882 k-points) on 16 vCPUs (AMD EPYC).", "r²SCAN single point (16 atoms, 400 k-points, spin-polarised): 49 s on 16 vCPUs (AMD EPYC).", "Together these used 41 vCPU-minutes."]}}